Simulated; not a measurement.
{"formula": "Ba2YFe3O8", "space_group": "P4/mmm", "property": "lattice thermal conductivity", "of": {"temperature_K": 600}, "method": {"name": "the phonons' Boltzmann equation with three-phonon, four-phonon and isotope scattering but none by spins, and wave-like tunnelling between branches, on forces from r²SCAN+U", "program": "The DFT code, phono3py 4.13 and FourPhonon 1.3, with our own scripts for the force constants", "known_error": "In our test of r²SCAN near 300 K on 7 crystals with such strongly damped phonons, it was typically a factor of 1.4 from the measured value, and mostly too low. None of those was a metal or a magnet, or held hydrogen."}, "notes": ["The crystal is taken as perfectly ordered, and any mixing of its elements on one kind of site, as in a solid solution, would usually lower the conductivity, and greatly if their masses differ widely.", "The conductivity is a mean over directions, for the perfect lattice as it is at 0 K, whether or not that survives to this temperature.", "The force constants were fitted to the forces in 38 randomly displaced supercells, with Born charges found by perturbation theory with PBEsol+U, on the crystal as relaxed in that, with a U of 3.5 eV on Fe.", "The forces are those of the antiferromagnetic state that was calculated, at 0 K. Heat that the spins carry is left out, and so is their scattering of phonons. That scattering would lower the lattice's part, above all where the spins are disordered. In our test at 300 K, MnF₂, MnO and MnTe, and NiO and Fe₂O₃ with a U, came out at 0.7 to 1.4 times their measured conductivities, but Cr₂O₃ at 3.4 times.", "The strongest bonds set the cubic forces' share, which says little of a loosely held atom.", "The carriers' medians are weighted by the heat that each mode carries, and that of the free path needn't be the product of the other two. These medians follow whichever modes still carry the heat, so more scattering can raise them.", "Branches are counted from the lowest at each wavevector.", "The phonons' mesh has 845 wavevectors, and a listed mode's share of the heat is that of all its equivalent wavevectors together. The modes nearest Γ also stand for the longer waves that the mesh misses, so their shares, and those of the lowest frequencies, depend on the mesh.", "Tunnelling between branches is in the conductivity, and is left out of the shares of the heat and of the medians.", "The grains' walls are taken to scatter every phonon. The values by axis within one grain have the bulk crystal's tunnelling.", "An element's sites are numbered in the order in which the structure lists them.", "The heat capacity and the diffusivity too are the vibrations' alone.", "Wavevectors q are in the reciprocal axes of the conventional cell.", "The remaining notes are on the crystal's structure and ground state.", "In our tests on oxides, the gap in r²SCAN with a U missed measured ones by 0.5 eV on average, and was about as often too wide as too narrow.", "r²SCAN+U can choose the wrong magnetic order, or give one to a crystal that really has none."], "caution": "Some of these results are doubtful; see the notes after them.", "values": {"conductivity_W_per_m_K": 2.5, "conductivity_by_axis_W_per_m_K": {"a": 3.0, "b": 3.0, "c": 1.6}, "isotopically_pure_conductivity_W_per_m_K": 2.5, "conductivity_in_100_nm_grains_W_per_m_K": 2.1, "conductivity_by_axis_within_one_100_nm_grain_W_per_m_K": {"a": 2.5, "b": 2.5, "c": 1.3}, "frequency_below_which_heat_is_carried_in_100_nm_grains_cm-1": {"50%": 95, "90%": 372}, "percent_of_heat_by_the_lowest_three_branches_in_100_nm_grains": 44, "lattice_thermal_diffusivity_mm2_per_s": 0.83, "isochoric_heat_capacity_MJ_per_m3_K": 3.01, "heat_carriers": {"median_free_path_nm": 6.2, "median_speed_km_per_s": 3.0, "median_lifetime_ps": 2.3, "percent_of_heat_capacity_that_carries_half_the_heat": 0.99}, "frequency_below_which_heat_is_carried_cm-1": {"50%": 76, "90%": 350}, "percent_of_heat_by_frequency_cm-1": {"0 to 50": 33, "50 to 100": 27, "100 to 150": 8, "150 to 200": 4, "200 to 250": 8, "250 to 300": 5, "300 to 350": 5, "350 to 400": 4, "400 to 450": 2, "over 450": 4}, "percent_of_heat_by_branch": {"1": 12, "2": 28, "3": 14, "4": 5, "5": 2, "6": 2, "7 to 42": 36}, "modes_that_carry_the_most_heat": [{"branch": 2, "at": "q = (1/13, 0, 0)", "equivalent_wavevectors": 4, "frequency_cm-1": 30, "speed_km_per_s": 4.4, "lifetime_ps": 28, "percent_of_heat": 6.3}, {"branch": 2, "at": "q = (1/13, 0, 1/5)", "equivalent_wavevectors": 8, "frequency_cm-1": 35, "speed_km_per_s": 4.0, "lifetime_ps": 18, "percent_of_heat": 5.3}, {"branch": 3, "at": "q = (1/13, 0, 0)", "equivalent_wavevectors": 4, "frequency_cm-1": 42, "speed_km_per_s": 6.2, "lifetime_ps": 12, "percent_of_heat": 5.1}, {"branch": 3, "at": "q = (1/13, 0, 1/5)", "equivalent_wavevectors": 8, "frequency_cm-1": 51, "speed_km_per_s": 5.2, "lifetime_ps": 6.4, "percent_of_heat": 3.2}, {"branch": 1, "at": "q = (1/13, 0, 0)", "equivalent_wavevectors": 4, "frequency_cm-1": 22, "speed_km_per_s": 3.3, "lifetime_ps": 24, "percent_of_heat": 3.0}, {"branch": 1, "at": "q = (0, 0, 1/5)", "equivalent_wavevectors": 2, "frequency_cm-1": 19, "speed_km_per_s": 3.3, "lifetime_ps": 36, "percent_of_heat": 1.8}, {"branch": 2, "at": "q = (0, 0, 1/5)", "equivalent_wavevectors": 2, "frequency_cm-1": 19, "speed_km_per_s": 3.3, "lifetime_ps": 36, "percent_of_heat": 1.8}, {"branch": 3, "at": "q = (1/13, 1/13, 0)", "equivalent_wavevectors": 4, "frequency_cm-1": 66, "speed_km_per_s": 6.2, "lifetime_ps": 4.9, "percent_of_heat": 1.8}], "heat_capacity_weighted_anharmonic_linewidth_percent_of_frequency": 7.1, "cubic_forces_at_classical_thermal_displacements_percent_of_harmonic": 22, "four_phonon_percent_of_heat_carrying_phonons_scattering": 13, "tunnelling_percent_of_conductivity": 26}, "structure": {"cell": {"a": 3.924, "c": 11.835}, "sites": [["Ba", "2g", 0, 0, 0.3376], ["Y", "1a", 0, 0, 0], ["Fe", "1d", 0.5, 0.5, 0.5], ["Fe", "2h", 0.5, 0.5, 0.1599], ["O", "2e", 0, 0.5, 0.5], ["O", "2h", 0.5, 0.5, 0.3156], ["O", "4i", 0, 0.5, 0.1173]], "relaxed_in": "r²SCAN+U (U = 2.5 eV on Fe)", "starting_structure": "a calculated one from the Materials Project"}, "ground_state": {"method": "r²SCAN+U", "program": "dft", "energy_above_hull_meV_per_atom": 1, "magnetic_order": "antiferromagnetic"}, "notes_on_the_results": {"notes": ["The conductivity would be 13% higher without four-phonon scattering, and unchanged in the relaxation-time approximation.", "Our own correction for the longest sound waves, which phono3py's mesh samples poorly, gives 10% of the conductivity.", "Tunnelling isn't calculated again for the mean values without four-phonon scattering, with one isotope of each element and in grains, but is held at 0.64 W/(m K).", "By the fitted force constants, the lowest optical mode at Γ is 86 cm⁻¹, moving the atoms mostly perpendicular to c, with 36% of its kinetic energy on Y, 31% on Ba, 18% on Fe (12% on Fe2) and 16% on O (13% on O3); and the lowest mode of the waves that double the cell, at Z, is 40 cm⁻¹, moving the atoms mostly perpendicular to c, with 66% of its kinetic energy on Ba, 20% on Fe (13% on Fe1) and 14% on O.", "At 600 K its phonons are strongly damped. Heat then also shifts their frequencies, which is left out, and can change the value by a third or more.", "A separate calculation of its harmonic spectrum, by frozen waves, found no imaginary mode at its own wavevectors."]}, "run_times": {"this_property": ["Drawing of randomly displaced supercells: 2 s on 4 vCPUs (AMD EPYC).", "r²SCAN+U single point, 42 runs (spin-polarised): from 32 s (84 atoms, 6 k-points) to 5.3 min (140 atoms, 20 k-points) on 16 vCPUs (AMD EPYC), summing to 65 min.", "PBEsol+U single point, 2 runs (28 atoms, spin-polarised): 20 s (25 k-points) and 35 s (100 k-points) on 4 vCPUs (AMD EPYC).", "PBEsol+U relaxation (28 atoms, 25 k-points, spin-polarised, 7 steps): 15 s on 16 vCPUs (AMD EPYC).", "PBEsol+U single point with band energies, 2 runs (28 atoms, 100 k-points, spin-polarised): 22 s (bands at 20 k-points) and 25 s (bands at 34 k-points) on 16 vCPUs (AMD EPYC).", "PBEsol+U DFPT permittivity and Born charges with their ground state (28 atoms, 64 k-points, 256-point k-mesh for the field's response in a reduced basis, spin-polarised): 8.3 min on 32 vCPUs (AMD EPYC).", "phono3py and FourPhonon, phonon Boltzmann transport with three-phonon scattering and randomly sampled four-phonon processes, after a fit of force constants to given forces (14 atoms, 845 three-phonon q-points): 5.5 min on 16 vCPUs (AMD EPYC).", "Together these used 24 vCPU-hours."]}}